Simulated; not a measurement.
{"formula": "Fe6Ga5", "space_group": "C2/m", "property": "surface energy and work function", "of": {"face": "(1 1 0)", "termination": "half a plane of Fe, with FeGa at 0.78 Å beneath it as cut"}, "method": {"name": "r²SCAN on a slab", "program": "dft", "known_error": "In our r²SCAN tests on four faces of Fe and Ni, work functions were 0.25 to 1.0 eV too low, and Fe's mean surface energy matched measurement; other magnets' are untested."}, "notes": ["Those differ slightly, which adds to the error of any difference between the runs, and can by itself fail a check.", "The slab was started in the crystal's magnetic order, and no other was tried at the face.", "The surface stress is rough: in our test on one face of a metal, it went from 0.8 to 1.9 N/m with the mesh and the thickness.", "The moments are sizes, for each element's outermost atoms, however deep those lie. Each is within a sphere whose radius is about 0.4 of its atom's shortest bond, so a change in that bond at the face changes the value by that alone.", "The cut leaves half of one plane on each side, and a face that ends in a whole plane can have very different values.", "The slab is bare and stoichiometric. A learned potential (PET-OMat) chose its cut and starting positions, from which r²SCAN relaxed it. A reconstruction may have been missed, and no other thickness was tried.", "The remaining notes are on the crystal's structure and ground state.", "r²SCAN puts the magnetic metals Cr, Fe and Co too low in energy beside many of their compounds, so one that has been made can seem unstable, most of all where that element is among its competing phases.", "r²SCAN can give a metal moments that are too large, or that the real one lacks, and can choose the wrong order."], "values": {"surface_energy_J_per_m2": 1.85, "work_function_eV": 4.27, "tensile_surface_stress_averaged_over_directions_N_per_m": 1.2, "outer_atoms_move_out_from_slab_middle_A": {"Fe": {"least": -0.42, "greatest": -0.09}}, "moment_within_spheres_of_topmost_atoms_μB": {"Fe": 2.92}, "their_moment_within_spheres_in_the_crystal_μB": {"Fe": 2.69}}, "structure": {"cell": {"a": 10.052, "b": 7.88, "c": 7.648, "beta": 107.08}, "sites": [["Fe", "4e", 0.25, 0.25, 0], ["Fe", "4g", 0, 0.207, 0], ["Fe", "4i", 0.1082, 0, 0.8112], ["Fe", "4i", 0.3678, 0, 0.4944], ["Fe", "8j", 0.2236, 0.2753, 0.3298], ["Ga", "4i", 0.1183, 0, 0.4726], ["Ga", "4i", 0.1878, 0, 0.1613], ["Ga", "4i", 0.3745, 0, 0.9055], ["Ga", "8j", 0.0387, 0.3026, 0.7049]], "relaxed_in": "r²SCAN", "starting_structure": "a calculated one from the Materials Project", "slab": {"atoms": 88, "thickness_A": 12.2, "surface_cell": {"a": 7.65, "b": 12.77, "gamma": 76.6}}}, "ground_state": {"method": "r²SCAN", "program": "dft", "energy_above_hull_meV_per_atom": 11, "magnetic_order": "ferromagnetic"}, "notes_on_the_results": {"notes": ["The cut breaks 31.6 Fe–Ga (2.49 to 2.77 Å), 16.8 Ga–Ga (2.51 to 3.25 Å) and 14.7 Fe–Fe (2.54 to 2.89 Å) bonds per nm², for the two new faces together.", "Another cut of this face gives 1.84 J/m², as the mean of its two sides."]}, "run_times": {"this_property": ["The learned potential PET-OMat, first guess at the structure, which DFT may not use (22 atoms): 8 s on 4 vCPUs (AMD EPYC).", "The learned potential PET-OMat, screening and relaxations of candidate slabs, 4 runs (at most 96 atoms): from 1.9 min (1 face) to 5.4 min (12 faces) on 16 vCPUs, summing to 12 min.", "r²SCAN relaxation in a fixed cell, 6 runs (spin-polarised, cell with vacuum): from 3.1 min (44 atoms, 36 k-points, 6 steps) to 10 min (88 atoms, 18 k-points, 8 steps) on 16 vCPUs (AMD EPYC), summing to 36 min.", "r²SCAN single point, 9 runs (spin-polarised): from 1.8 min (22 atoms, 9×9×9 k-mesh) to 8.8 min (88 atoms, 40 k-points, cell with vacuum) on 16 vCPUs (AMD EPYC), summing to 46 min.", "r²SCAN single point, 3 runs (spin-polarised): from 7.0 min (44 atoms, 440 k-points) to 14 min (88 atoms, 40 k-points, cell with vacuum) on 32 vCPUs, summing to 29 min.", "r²SCAN relaxation in a fixed cell, unfinished (88 atoms, 20 k-points, spin-polarised, cell with vacuum): 5.1 h on 16 vCPUs (AMD EPYC).", "r²SCAN relaxation in a fixed cell (88 atoms, 15 k-points, spin-polarised, cell with vacuum, 5 steps): 4.8 h on 16 vCPUs (AMD EPYC).", "Together these used 199 vCPU-hours.", "These runs were for 8 cuts of its faces together."]}}